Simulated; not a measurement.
{"material": "amorphous Si₀.₈Hf₀.₂O₂ on Ge₇Sn", "family": "amorphous insulators on silicon, germanium and other cubic channels", "design": {"channel": "Ge7Sn", "host": "Si", "guest": "Hf", "share": 0.2, "nitrogen": 0}, "what": "one periodic stack of amorphous Si₀.₈Hf₀.₂O₂ and Ge₇Sn(001), with two interfaces", "formula": "Hf10Sn12Ge76O116Si40", "method": "A stack is periodic, with two abrupt interfaces on Ge₇Sn(001), and has no native oxide, interlayer, hydrogen or fixed charge. The insulator has just enough extra anions to take the electrons of the faces' cut bonds. The channel is an unstrained, ordered cell of eight atoms, and not a random alloy. The insulator was melted and quenched between the faces by the learned potential PET-MAD, with every mass set to 25 u, under restraints that keep the channel whole, its back bonds free of anions, the anions apart and the film unpolarised. Then r²SCAN relaxed it for up to about eight steps at one k-point, with the channel's inner planes held, and lined up the two sides by the potentials at their atoms. The insulator's edges are medians over 6 cells of the glass alone, which PET-MAD quenched and r²SCAN relaxed. They are from PBE0 with 1/ε∞ of exact exchange, in one snapshot of PET-MAD's zero-point and 300 K vibrations. The channel's edges are HSE06's at r²SCAN's lattice, with the valence edge raised as spin–orbit coupling raises r²SCAN's. The code is our DFT code, but for the channel's lattice and spin–orbit shift and the glass's ε∞, which are VASP's.", "check_against_measurements": {"summary": "This method failed its check, against internal photoemission from one group on 12 channels and photoemission from seven groups on silicon. Between channels, a change in the insulator's conduction edge over the channel's valence edge was 0.68 eV off (root mean square), where 0.5 was allowed and predicting no change gives 0.70. A change of insulator was 0.69 eV off for electrons, against 0.64, and 0.87 for holes, against 0.92. Without silica, both were about twice as far off as predicting no change. Against internal photoemission, the conduction edges of insulators other than silica lay 0.5 eV too low on silicon, on average, and 0.5 eV too high on germanium. Barriers for holes were 0.7 eV too high on average, and Al₂O₃'s and HfO₂'s on silicon 0.9 to 2.3 eV too high. Nine of the alloy channels weren't compared, SiGe among them. The channel's gap, which the barrier for electrons subtracts, is unchecked, as are the density, the permittivity and the bonds.", "properties": {}}, "caveats": ["The potential feels no long-range field, and it sets where the ions near the interface end up, and so the interface's dipole. Melting eight pairs again in r²SCAN moved their mean barriers by up to 0.7 eV, and the standard errors leave that out.", "A stack has a gap if r²SCAN gives it over 0.3 eV at its one k-point. The others are averaged in, and the mean is unsound if they are the majority.", "By our own rule, a cell is partly crystallised if its cations' strongest Bragg peak is over half a perfect crystal's. Glassy ones have 0.15 to 0.4 of it, and some lie between.", "The hybrid's gaps of these glasses can miss those of real films by about 2 eV either way. Silica's is 9.9 eV against a measured 8.9 (Afanas'ev and Stesmans, 2000)."], "caution": "Some of these results are doubtful; see the notes after them.", "this_stack": {"electron_barrier_ev": 4.435, "hole_barrier_ev": 4.503, "r2scan_gap_at_one_k_point_ev": 0.488}, "mean_of_all_stacks": {"electron_barrier_ev": 4.623, "hole_barrier_ev": 4.314, "percent_with_a_gap": 90.0}, "partly_crystallised": false, "strongest_bragg_peak_of_the_cations": 0.175, "mean_atom_of_the_channel_faces": {"bonds_to_insulator_anions": 2.0, "bonds_to_insulator_cations": 0.0, "bonds_along_the_face": 0.0, "share_with_under_four_bonds": 0.062}, "largest_force_left_ev_angstrom": 0.107, "quench_ps": 13.8, "structure_from_learned_potential": {"lattice_angstrom": [[11.592, 0.0, 0.0], [0.0, 11.592, 0.0], [0.0, 0.0, 33.741]], "sites_fractional": [["Ge", 0.0584, 0.0335, 0.443], ["Ge", 0.2456, 0.2508, 0.4261], ["Ge", 0.0555, 0.5534, 0.4314], ["Ge", 0.2451, 0.7753, 0.4278], ["Ge", 0.5167, 0.9574, 0.4135], ["Ge", 0.7334, 0.2338, 0.4394], ["Ge", 0.4638, 0.4347, 0.4372], ["Ge", 0.7314, 0.7372, 0.4347], ["Ge", 0.1259, 0.3848, 0.3883], ["Sn", 0.3826, 0.1185, 0.3865], ["Ge", 0.1225, 0.8929, 0.3862], ["Sn", 0.3853, 0.6207, 0.3958], ["Ge", 0.6259, 0.3694, 0.3915], ["Sn", 0.8806, 0.1109, 0.3964], ["Ge", 0.6471, 0.8464, 0.3768], ["Sn", 0.8821, 0.6297, 0.3899], ["Ge", 0.9978, 0.2534, 0.3477], ["Ge", 0.2485, 0.999, 0.3416], ["Ge", 0.0037, 0.7614, 0.344], ["Ge", 0.2523, 0.5026, 0.3453], ["Ge", 0.5094, 0.2541, 0.3438], ["Ge", 0.7563, 0.9986, 0.3432], ["Ge", 0.4959, 0.7426, 0.3421], ["Ge", 0.7465, 0.497, 0.3467], ["Ge", 0.125, 0.125, 0.302], ["Ge", 0.375, 0.375, 0.302], ["Ge", 0.125, 0.625, 0.302], ["Ge", 0.375, 0.875, 0.302], ["Ge", 0.625, 0.125, 0.302], ["Ge", 0.875, 0.375, 0.302], ["Ge", 0.625, 0.625, 0.302], ["Ge", 0.875, 0.875, 0.302], ["Ge", 0.0041, 0.9959, 0.2605], ["Ge", 0.2459, 0.2541, 0.2605], ["Ge", 0.0041, 0.4959, 0.2605], ["Ge", 0.2459, 0.7541, 0.2605], ["Ge", 0.5041, 0.9959, 0.2605], ["Ge", 0.7459, 0.2541, 0.2605], ["Ge", 0.5041, 0.4959, 0.2605], ["Ge", 0.7459, 0.7541, 0.2605], ["Ge", 0.125, 0.375, 0.2161], ["Sn", 0.375, 0.125, 0.2161], ["Ge", 0.125, 0.875, 0.2161], ["Sn", 0.375, 0.625, 0.2161], ["Ge", 0.625, 0.375, 0.2161], ["Sn", 0.875, 0.125, 0.2161], ["Ge", 0.625, 0.875, 0.2161], ["Sn", 0.875, 0.625, 0.2161], ["Ge", 0.0041, 0.2541, 0.1718], ["Ge", 0.2459, 0.9959, 0.1718], ["Ge", 0.0041, 0.7541, 0.1718], ["Ge", 0.2459, 0.4959, 0.1718], ["Ge", 0.5041, 0.2541, 0.1718], ["Ge", 0.7459, 0.9959, 0.1718], ["Ge", 0.5041, 0.7541, 0.1718], ["Ge", 0.7459, 0.4959, 0.1718], ["Ge", 0.125, 0.125, 0.1303], ["Ge", 0.375, 0.375, 0.1303], ["Ge", 0.125, 0.625, 0.1303], ["Ge", 0.375, 0.875, 0.1303], ["Ge", 0.625, 0.125, 0.1303], ["Ge", 0.875, 0.375, 0.1303], ["Ge", 0.625, 0.625, 0.1303], ["Ge", 0.875, 0.875, 0.1303], ["Ge", 0.0095, 0.0001, 0.0851], ["Ge", 0.2487, 0.25, 0.0894], ["Ge", 0.0031, 0.4987, 0.0875], ["Ge", 0.24, 0.7595, 0.0876], ["Ge", 0.5098, 0.9943, 0.089], ["Ge", 0.7478, 0.2589, 0.0847], ["Ge", 0.5082, 0.4941, 0.0892], ["Ge", 0.7486, 0.7482, 0.0872], ["Ge", 0.1354, 0.3801, 0.0479], ["Sn", 0.3834, 0.1255, 0.0449], ["Ge", 0.1339, 0.8793, 0.0374], ["Sn", 0.3853, 0.636, 0.0491], ["Ge", 0.6225, 0.3835, 0.0394], ["Sn", 0.888, 0.1389, 0.0394], ["Ge", 0.6213, 0.8664, 0.0449], ["Sn", 0.8656, 0.611, 0.0386], ["Ge", 0.0352, 0.2714, 0.9962], ["Ge", 0.31, 0.9658, 0.9958], ["Ge", 0.9682, 0.781, 0.0003], ["Ge", 0.2808, 0.4823, 0.0076], ["Ge", 0.4872, 0.2718, 0.9963], ["Ge", 0.7626, 0.9811, 0.0054], ["Ge", 0.5002, 0.7435, 0.995], ["Ge", 0.6987, 0.5305, 0.9874], ["O", 0.0138, 0.983, 0.5694], ["O", 0.0439, 0.9657, 0.4889], ["O", 0.6538, 0.6313, 0.4608], ["O", 0.6368, 0.4452, 0.7193], ["O", 0.9482, 0.3302, 0.8807], ["Si", 0.7254, 0.5009, 0.8144], ["O", 0.2829, 0.9418, 0.7844], ["O", 0.9737, 0.1693, 0.7736], ["O", 0.9836, 0.3633, 0.958], ["O", 0.157, 0.2079, 0.9722], ["O", 0.6958, 0.8008, 0.6572], ["O", 0.4932, 0.889, 0.8069], ["O", 0.1073, 0.5658, 0.5488], ["O", 0.3839, 0.3849, 0.9811], ["Si", 0.9382, 0.6739, 0.9131], ["O", 0.1103, 0.4707, 0.8145], ["O", 0.1051, 0.7903, 0.7147], ["O", 0.6011, 0.1911, 0.4629], ["O", 0.0313, 0.9844, 0.6706], ["Si", 0.5414, 0.4689, 0.7534], ["O", 0.117, 0.3361, 0.7502], ["Hf", 0.014, 0.6793, 0.5843], ["O", 0.1612, 0.7246, 0.8227], ["O", 0.0072, 0.7841, 0.5375], ["Si", 0.8423, 0.1548, 0.7883], ["Hf", 0.1574, 0.5693, 0.6593], ["O", 0.2917, 0.3477, 0.8017], ["O", 0.3954, 0.3206, 0.5927], ["O", 0.2829, 0.6426, 0.6915], ["Si", 0.7345, 0.8366, 0.8874], ["Si", 0.0952, 0.0602, 0.8596], ["Si", 0.2559, 0.078, 0.7858], ["O", 0.4661, 0.0786, 0.6831], ["Si", 0.4292, 0.9478, 0.6928], ["O", 0.1466, 0.1577, 0.5741], ["O", 0.4165, 0.7888, 0.881], ["O", 0.798, 0.9514, 0.9032], ["O", 0.1792, 0.1157, 0.748], ["O", 0.4851, 0.653, 0.5161], ["O", 0.5509, 0.1773, 0.6178], ["O", 0.9663, 0.1104, 0.8544], ["Si", 0.7275, 0.1166, 0.709], ["O", 0.0909, 0.921, 0.8594], ["Si", 0.5481, 0.1188, 0.5008], ["O", 0.8494, 0.2577, 0.474], ["Si", 0.4125, 0.277, 0.7982], ["Si", 0.8921, 0.2844, 0.5194], ["O", 0.4529, 0.5568, 0.734], ["Si", 0.6097, 0.4799, 0.8961], ["O", 0.9285, 0.1728, 0.5443], ["O", 0.812, 0.2345, 0.8262], ["O", 0.3982, 0.8761, 0.5308], ["Si", 0.9669, 0.1047, 0.6669], ["O", 0.2599, 0.1985, 0.6384], ["Si", 0.7767, 0.4793, 0.5581], ["O", 0.6717, 0.7945, 0.5259], ["O", 0.757, 0.8697, 0.459], ["O", 0.0392, 0.5784, 0.7004], ["O", 0.3973, 0.0567, 0.873], ["O", 0.9934, 0.5296, 0.6252], ["O", 0.3176, 0.5437, 0.8746], ["O", 0.5376, 0.4531, 0.4819], ["O", 0.6438, 0.212, 0.6884], ["Si", 0.3918, 0.8633, 0.7727], ["O", 0.6068, 0.0689, 0.8916], ["O", 0.9967, 0.7251, 0.9521], ["O", 0.2489, 0.4296, 0.6448], ["O", 0.1318, 0.1102, 0.902], ["O", 0.1804, 0.1053, 0.8252], ["Si", 0.3295, 0.6206, 0.7356], ["Si", 0.0133, 0.1197, 0.578], ["O", 0.6782, 0.8682, 0.8444], ["O", 0.8969, 0.7691, 0.6926], ["O", 0.1307, 0.4458, 0.8993], ["Si", 0.5785, 0.8171, 0.6313], ["Si", 0.8655, 0.4925, 0.6424], ["O", 0.7812, 0.4601, 0.6051], ["O", 0.306, 0.2526, 0.914], ["O", 0.5687, 0.6102, 0.8845], ["O", 0.9338, 0.8045, 0.8205], ["Hf", 0.783, 0.3772, 0.726], ["O", 0.3772, 0.1474, 0.7836], ["Si", 0.8574, 0.7171, 0.7927], ["Si", 0.9985, 0.7037, 0.7177], ["O", 0.1536, 0.153, 0.453], ["O", 0.8445, 0.9473, 0.5234], ["O", 0.7947, 0.5946, 0.6645], ["Si", 0.0744, 0.2047, 0.7419], ["Si", 0.5215, 0.1939, 0.6644], ["Hf", 0.3155, 0.436, 0.9196], ["O", 0.9882, 0.5389, 0.4771], ["O", 0.645, 0.6744, 0.9892], ["O", 0.7544, 0.7844, 0.7699], ["O", 0.3665, 0.101, 0.5778], ["O", 0.8001, 0.6188, 0.8208], ["O", 0.2336, 0.5277, 0.9608], ["Si", 0.011, 0.5048, 0.5229], ["O", 0.8329, 0.0903, 0.6804], ["Si", 0.8818, 0.2154, 0.8676], ["Si", 0.7253, 0.9051, 0.5056], ["O", 0.1581, 0.6593, 0.446], ["Si", 0.3897, 0.9247, 0.4875], ["O", 0.7999, 0.1785, 0.9043], ["O", 0.2174, 0.9764, 0.6194], ["Hf", 0.1603, 0.8776, 0.6653], ["Si", 0.9789, 0.9166, 0.5291], ["Si", 0.0582, 0.7967, 0.8421], ["Si", 0.8153, 0.7314, 0.6559], ["Si", 0.7273, 0.0654, 0.9173], ["O", 0.6934, 0.4453, 0.8581], ["Hf", 0.4747, 0.1989, 0.8934], ["O", 0.6381, 0.0147, 0.5072], ["O", 0.0384, 0.698, 0.879], ["O", 0.8792, 0.7427, 0.6134], ["O", 0.7872, 0.0303, 0.795], ["O", 0.1338, 0.7211, 0.628], ["O", 0.3515, 0.7342, 0.7634], ["Si", 0.5866, 0.575, 0.5002], ["Si", 0.5054, 0.7141, 0.9074], ["Si", 0.2465, 0.1018, 0.603], ["O", 0.9658, 0.1523, 0.6218], ["Si", 0.9994, 0.416, 0.9141], ["O", 0.2423, 0.5296, 0.7568], ["Si", 0.3299, 0.3206, 0.6364], ["O", 0.894, 0.5541, 0.5468], ["O", 0.4811, 0.8564, 0.6628], ["O", 0.0232, 0.1986, 0.6977], ["O", 0.4359, 0.3041, 0.6691], ["O", 0.4764, 0.9107, 0.7376], ["Si", 0.1898, 0.4197, 0.7797], ["O", 0.4891, 0.3431, 0.7651], ["O", 0.8715, 0.8909, 0.9845], ["O", 0.7744, 0.2057, 0.7465], ["O", 0.8188, 0.7299, 0.8973], ["O", 0.3468, 0.342, 0.4521], ["O", 0.4227, 0.0641, 0.4868], ["O", 0.4893, 0.874, 0.4557], ["O", 0.8015, 0.4297, 0.7813], ["O", 0.5325, 0.2015, 0.5389], ["O", 0.6706, 0.5432, 0.5373], ["O", 0.4811, 0.2659, 0.8391], ["O", 0.6025, 0.5263, 0.7922], ["Hf", 0.6647, 0.9192, 0.7797], ["O", 0.6847, 0.4795, 0.9374], ["O", 0.4938, 0.4001, 0.903], ["O", 0.293, 0.9324, 0.696], ["Hf", 0.5242, 0.7823, 0.5554], ["O", 0.6089, 0.8193, 0.9116], ["O", 0.2712, 0.8871, 0.4642], ["Hf", 0.5024, 0.9283, 0.8663], ["O", 0.5861, 0.905, 0.5945], ["O", 0.5335, 0.702, 0.6078], ["Si", 0.2223, 0.1514, 0.9347], ["O", 0.4217, 0.8736, 0.9795], ["O", 0.704, 0.056, 0.964], ["O", 0.0067, 0.3651, 0.5213], ["O", 0.9463, 0.6673, 0.7608], ["O", 0.2927, 0.0401, 0.9497], ["Hf", 0.1654, 0.5759, 0.8546], ["O", 0.4558, 0.6707, 0.9489], ["O", 0.9259, 0.5357, 0.9131], ["O", 0.5244, 0.2123, 0.951], ["O", 0.7846, 0.3525, 0.5385], ["O", 0.8673, 0.3916, 0.676], ["Si", 0.4633, 0.201, 0.5808], ["O", 0.6716, 0.0069, 0.7285]]}, "structure_after_r2scan": {"lattice_angstrom": [[11.592, 0.0, 0.0], [0.0, 11.592, 0.0], [0.0, 0.0, 33.741]], "sites_fractional": [["Ge", 0.0543, 0.0317, 0.4427], ["Ge", 0.2458, 0.2446, 0.4259], ["Ge", 0.0538, 0.5438, 0.4312], ["Ge", 0.2368, 0.7652, 0.4282], ["Ge", 0.516, 0.9552, 0.4143], ["Ge", 0.7262, 0.229, 0.4396], ["Ge", 0.4609, 0.4301, 0.4369], ["Ge", 0.7267, 0.7342, 0.4339], ["Ge", 0.129, 0.3806, 0.3877], ["Sn", 0.3824, 0.1154, 0.3857], ["Ge", 0.1215, 0.8892, 0.3867], ["Sn", 0.3836, 0.6185, 0.3972], ["Ge", 0.623, 0.367, 0.3919], ["Sn", 0.8766, 0.1108, 0.3975], ["Ge", 0.6446, 0.8438, 0.3766], ["Sn", 0.8826, 0.6272, 0.3915], ["Ge", 0.9964, 0.2521, 0.3473], ["Ge", 0.2462, 0.9949, 0.3413], ["Ge", 0.001, 0.7601, 0.3439], ["Ge", 0.2526, 0.5026, 0.345], ["Ge", 0.5095, 0.2527, 0.3433], ["Ge", 0.7552, 0.997, 0.3431], ["Ge", 0.4925, 0.7408, 0.3421], ["Ge", 0.7452, 0.4969, 0.3468], ["Ge", 0.125, 0.125, 0.302], ["Ge", 0.375, 0.375, 0.302], ["Ge", 0.125, 0.625, 0.302], ["Ge", 0.375, 0.875, 0.302], ["Ge", 0.625, 0.125, 0.302], ["Ge", 0.875, 0.375, 0.302], ["Ge", 0.625, 0.625, 0.302], ["Ge", 0.875, 0.875, 0.302], ["Ge", 0.0041, 0.9959, 0.2605], ["Ge", 0.2459, 0.2541, 0.2605], ["Ge", 0.0041, 0.4959, 0.2605], ["Ge", 0.2459, 0.7541, 0.2605], ["Ge", 0.5041, 0.9959, 0.2605], ["Ge", 0.7459, 0.2541, 0.2605], ["Ge", 0.5041, 0.4959, 0.2605], ["Ge", 0.7459, 0.7541, 0.2605], ["Ge", 0.125, 0.375, 0.2161], ["Sn", 0.375, 0.125, 0.2161], ["Ge", 0.125, 0.875, 0.2161], ["Sn", 0.375, 0.625, 0.2161], ["Ge", 0.625, 0.375, 0.2161], ["Sn", 0.875, 0.125, 0.2161], ["Ge", 0.625, 0.875, 0.2161], ["Sn", 0.875, 0.625, 0.2161], ["Ge", 0.0041, 0.2541, 0.1718], ["Ge", 0.2459, 0.9959, 0.1718], ["Ge", 0.0041, 0.7541, 0.1718], ["Ge", 0.2459, 0.4959, 0.1718], ["Ge", 0.5041, 0.2541, 0.1718], ["Ge", 0.7459, 0.9959, 0.1718], ["Ge", 0.5041, 0.7541, 0.1718], ["Ge", 0.7459, 0.4959, 0.1718], ["Ge", 0.125, 0.125, 0.1303], ["Ge", 0.375, 0.375, 0.1303], ["Ge", 0.125, 0.625, 0.1303], ["Ge", 0.375, 0.875, 0.1303], ["Ge", 0.625, 0.125, 0.1303], ["Ge", 0.875, 0.375, 0.1303], ["Ge", 0.625, 0.625, 0.1303], ["Ge", 0.875, 0.875, 0.1303], ["Ge", 0.0075, 0.0009, 0.0857], ["Ge", 0.2468, 0.2505, 0.0899], ["Ge", 0.0002, 0.5003, 0.088], ["Ge", 0.2371, 0.7597, 0.0884], ["Ge", 0.5078, 0.9955, 0.0895], ["Ge", 0.7457, 0.2601, 0.0856], ["Ge", 0.5066, 0.4937, 0.0897], ["Ge", 0.7481, 0.7472, 0.0874], ["Ge", 0.1309, 0.3799, 0.049], ["Sn", 0.3795, 0.1257, 0.0455], ["Ge", 0.1274, 0.8783, 0.0382], ["Sn", 0.3796, 0.6327, 0.0504], ["Ge", 0.618, 0.3806, 0.0398], ["Sn", 0.883, 0.1387, 0.0403], ["Ge", 0.6202, 0.8677, 0.0461], ["Sn", 0.8633, 0.6105, 0.0378], ["Ge", 0.0276, 0.2715, 0.9988], ["Ge", 0.2994, 0.9671, 0.9993], ["Ge", 0.9617, 0.7819, 0.0012], ["Ge", 0.2745, 0.482, 0.0092], ["Ge", 0.4793, 0.2713, 0.9976], ["Ge", 0.7568, 0.9829, 0.0072], ["Ge", 0.4978, 0.7453, 0.0001], ["Ge", 0.6936, 0.5261, 0.9891], ["O", 0.0027, 0.975, 0.5704], ["O", 0.0357, 0.9676, 0.4895], ["O", 0.6486, 0.629, 0.4605], ["O", 0.6176, 0.4409, 0.7197], ["O", 0.9295, 0.3312, 0.883], ["Si", 0.7077, 0.4974, 0.8143], ["O", 0.2648, 0.9384, 0.7854], ["O", 0.9547, 0.1619, 0.7756], ["O", 0.9715, 0.3596, 0.9603], ["O", 0.1439, 0.2001, 0.9747], ["O", 0.688, 0.7988, 0.6541], ["O", 0.4728, 0.8819, 0.8093], ["O", 0.1, 0.5552, 0.549], ["O", 0.3737, 0.382, 0.983], ["Si", 0.9221, 0.673, 0.9146], ["O", 0.0935, 0.4675, 0.817], ["O", 0.0927, 0.7871, 0.7157], ["O", 0.5929, 0.1831, 0.4622], ["O", 0.0242, 0.9815, 0.6732], ["Si", 0.5232, 0.4639, 0.7542], ["O", 0.0946, 0.3331, 0.7529], ["Hf", 0.0063, 0.6733, 0.582], ["O", 0.1465, 0.7221, 0.8247], ["O", 0.0035, 0.7797, 0.5362], ["Si", 0.8224, 0.1511, 0.7898], ["Hf", 0.1437, 0.5629, 0.6581], ["O", 0.2741, 0.346, 0.802], ["O", 0.3849, 0.315, 0.5926], ["O", 0.2658, 0.6379, 0.692], ["Si", 0.7189, 0.8355, 0.8887], ["Si", 0.0789, 0.0558, 0.862], ["Si", 0.2381, 0.0746, 0.7877], ["O", 0.4567, 0.072, 0.6834], ["Si", 0.4189, 0.9418, 0.6938], ["O", 0.1316, 0.1515, 0.5751], ["O", 0.401, 0.7875, 0.8863], ["O", 0.7837, 0.9504, 0.9039], ["O", 0.1609, 0.114, 0.7503], ["O", 0.4761, 0.6471, 0.5151], ["O", 0.5388, 0.17, 0.6173], ["O", 0.952, 0.1112, 0.8576], ["Si", 0.7141, 0.1102, 0.7098], ["O", 0.0695, 0.9165, 0.8611], ["Si", 0.539, 0.1127, 0.5003], ["O", 0.8412, 0.2436, 0.4754], ["Si", 0.3942, 0.2744, 0.7995], ["Si", 0.8804, 0.2747, 0.5206], ["O", 0.4317, 0.5501, 0.7359], ["Si", 0.5956, 0.4793, 0.8978], ["O", 0.91, 0.1644, 0.5472], ["O", 0.7957, 0.2324, 0.8279], ["O", 0.3894, 0.8707, 0.5301], ["Si", 0.9551, 0.0987, 0.6688], ["O", 0.2489, 0.1929, 0.6385], ["Si", 0.7681, 0.4747, 0.557], ["O", 0.6608, 0.7907, 0.5274], ["O", 0.746, 0.8656, 0.4598], ["O", 0.0277, 0.5752, 0.6999], ["O", 0.3815, 0.0534, 0.875], ["O", 0.9824, 0.5224, 0.6251], ["O", 0.3021, 0.5405, 0.8764], ["O", 0.5357, 0.4479, 0.4816], ["O", 0.6331, 0.2066, 0.6882], ["Si", 0.3736, 0.8596, 0.774], ["O", 0.5911, 0.0658, 0.8934], ["O", 0.9844, 0.728, 0.9523], ["O", 0.2385, 0.4237, 0.6452], ["O", 0.1195, 0.0997, 0.9047], ["O", 0.1644, 0.1002, 0.8276], ["Si", 0.3097, 0.6166, 0.7363], ["Si", 0.9989, 0.1115, 0.5794], ["O", 0.6598, 0.8648, 0.8461], ["O", 0.889, 0.7671, 0.6892], ["O", 0.1137, 0.4463, 0.9019], ["Si", 0.5649, 0.8115, 0.6313], ["Si", 0.8534, 0.4877, 0.6418], ["O", 0.7706, 0.4561, 0.6041], ["O", 0.2905, 0.2483, 0.9161], ["O", 0.5539, 0.6104, 0.8879], ["O", 0.9183, 0.7993, 0.8198], ["Hf", 0.763, 0.3714, 0.7253], ["O", 0.3596, 0.1438, 0.7857], ["Si", 0.8404, 0.7139, 0.7917], ["Si", 0.9855, 0.7009, 0.7163], ["O", 0.1502, 0.1507, 0.4531], ["O", 0.836, 0.9385, 0.5242], ["O", 0.7842, 0.5918, 0.6634], ["Si", 0.0548, 0.2011, 0.7441], ["Si", 0.5103, 0.1872, 0.6639], ["Hf", 0.302, 0.4324, 0.9211], ["O", 0.9862, 0.5176, 0.4766], ["O", 0.6411, 0.6687, 0.9936], ["O", 0.7355, 0.7836, 0.7708], ["O", 0.353, 0.0963, 0.5775], ["O", 0.7844, 0.6146, 0.8197], ["O", 0.2264, 0.5272, 0.9624], ["Si", 0.0052, 0.4915, 0.5231], ["O", 0.8219, 0.0811, 0.6829], ["Si", 0.8654, 0.2151, 0.8694], ["Si", 0.7159, 0.8995, 0.5063], ["O", 0.1469, 0.6553, 0.4485], ["Si", 0.3808, 0.9185, 0.4865], ["O", 0.783, 0.1781, 0.9061], ["O", 0.2061, 0.9712, 0.62], ["Hf", 0.1493, 0.8713, 0.6654], ["Si", 0.9715, 0.9125, 0.5287], ["Si", 0.0404, 0.7925, 0.8428], ["Si", 0.806, 0.7273, 0.653], ["Si", 0.7124, 0.0632, 0.9187], ["O", 0.6772, 0.4462, 0.859], ["Hf", 0.4591, 0.1954, 0.895], ["O", 0.6292, 0.0096, 0.5081], ["O", 0.0186, 0.6929, 0.8792], ["O", 0.8695, 0.7345, 0.6104], ["O", 0.7642, 0.0285, 0.7976], ["O", 0.1219, 0.7155, 0.6274], ["O", 0.3342, 0.7309, 0.7638], ["Si", 0.5804, 0.5719, 0.4993], ["Si", 0.4935, 0.7142, 0.9118], ["Si", 0.2337, 0.0967, 0.603], ["O", 0.9535, 0.1437, 0.6236], ["Si", 0.9827, 0.4152, 0.9166], ["O", 0.2208, 0.529, 0.7584], ["Si", 0.3194, 0.3149, 0.6363], ["O", 0.8874, 0.5462, 0.5456], ["O", 0.4759, 0.8468, 0.6664], ["O", 0.0058, 0.196, 0.6996], ["O", 0.4248, 0.2971, 0.6691], ["O", 0.4612, 0.9103, 0.7401], ["Si", 0.1703, 0.4177, 0.781], ["O", 0.4742, 0.3373, 0.7666], ["O", 0.861, 0.8883, 0.9864], ["O", 0.7566, 0.2006, 0.7476], ["O", 0.8023, 0.728, 0.8988], ["O", 0.3441, 0.3384, 0.4523], ["O", 0.4145, 0.0576, 0.4858], ["O", 0.4815, 0.8682, 0.455], ["O", 0.7804, 0.4231, 0.781], ["O", 0.5208, 0.1952, 0.5384], ["O", 0.6633, 0.5428, 0.5371], ["O", 0.4604, 0.2647, 0.841], ["O", 0.5839, 0.5231, 0.7929], ["Hf", 0.6437, 0.9162, 0.7809], ["O", 0.6704, 0.4755, 0.9393], ["O", 0.4795, 0.3995, 0.9047], ["O", 0.2827, 0.9248, 0.6963], ["Hf", 0.5118, 0.7747, 0.5553], ["O", 0.596, 0.8197, 0.9145], ["O", 0.2627, 0.879, 0.4639], ["Hf", 0.4854, 0.9242, 0.8685], ["O", 0.564, 0.9015, 0.5951], ["O", 0.5196, 0.6958, 0.6085], ["Si", 0.2094, 0.1456, 0.9369], ["O", 0.4084, 0.8713, 0.9852], ["O", 0.6915, 0.0519, 0.9655], ["O", 0.9967, 0.3521, 0.5246], ["O", 0.9262, 0.6658, 0.7586], ["O", 0.2845, 0.0382, 0.9526], ["Hf", 0.1501, 0.5731, 0.8565], ["O", 0.4513, 0.672, 0.9542], ["O", 0.9093, 0.535, 0.9174], ["O", 0.5124, 0.211, 0.9521], ["O", 0.7729, 0.3479, 0.5375], ["O", 0.8507, 0.3883, 0.676], ["Si", 0.4513, 0.1949, 0.5801], ["O", 0.6564, 0.002, 0.7296]]}, "definitions": "The barrier for holes is the channel's valence edge less the insulator's, and that for electrons is the insulator's conduction edge less the channel's. By our own rule, the glass's valence edge passes over one filled level for every 20 anions, which in oxides usually puts it 0.2 to 0.7 eV under the highest, and with nitrogen can put it further. Its conduction edge passes over up to as many empty levels that are spread over fewer than ten atoms.", "notes_on_the_results": {"caveats": ["The channel has next to no gap in this calculation, and any that the real one has would lower the barrier for electrons."]}, "run_times": ["r²SCAN and HSE06 on the channel's crystal in our DFT code (8 atoms): 55 s on 16 vCPUs (Intel Xeon).", "melt, quench and vibrations of the glass with PET-MAD, 6 runs (105 atoms): 878 to 936 s each on 4 vCPUs (Intel Xeon).", "r²SCAN relaxation of the glass in our DFT code, 6 runs (105 atoms): 92 to 231 s each on 16 vCPUs (AMD EPYC, Intel Xeon).", "levels of the glass in our DFT code, once with HSE06 and twice with dielectric-dependent PBE0, 6 runs (105 atoms): 227 to 608 s each on 16 vCPUs (AMD EPYC, Intel Xeon).", "melt and quench of the insulator on the channel with PET-MAD, 10 runs (254 atoms): 871 to 1,329 s each on 16 vCPUs (AMD EPYC, Intel Xeon).", "r²SCAN relaxation of the stack in our DFT code, 10 runs (254 atoms): 253 to 1,025 s each on 16 vCPUs (AMD EPYC, Intel Xeon)."]}